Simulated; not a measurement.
{"formula": "NbSiSb", "space_group": "P4/nmm", "property": "surface energy and work function", "of": {"face": "(1 0 0)", "termination": "NbSiSb, with NbSiSb at 1.83 Å beneath it as cut"}, "method": {"name": "r²SCAN on a slab", "program": "dft", "known_error": "In our r²SCAN tests, work functions were 0.2 eV too low on average and up to 0.7 (37 faces of 16 crystals), and five elements' mean surface energies within 21% of measurement; compounds' are untested."}, "notes": ["The surface stress is rough: in our test on one face of a metal, it went from 0.8 to 1.9 N/m with the mesh and the thickness.", "The cut breaks 13.3 Nb–Sb (2.84 Å), 6.7 Nb–Si (2.68 Å), 6.7 Sb–Sb (3.22 Å) and 6.7 Si–Si (2.58 Å) bonds per nm², for the two new faces together.", "The slab is bare and stoichiometric. A learned potential (PET-OMat) chose its cut and starting positions, from which r²SCAN relaxed it. A reconstruction may have been missed, and no other thickness was tried.", "The values leave out spin–orbit coupling."], "values": {"surface_energy_J_per_m2": 1.67, "work_function_eV": 4.33, "tensile_surface_stress_averaged_over_directions_N_per_m": 1.0, "outer_atoms_move_out_from_slab_middle_A": {"Nb": -0.16, "Si": -0.18, "Sb": 0.06}}, "structure": {"origin_choice": 2, "cell": {"a": 3.655, "c": 8.213}, "sites": [["Nb", "2c", 0.25, 0.25, 0.2391], ["Si", "2a", 0.75, 0.25, 0], ["Sb", "2c", 0.25, 0.25, 0.6165]], "relaxed_in": "r²SCAN", "starting_structure": "a calculated one from the Materials Cloud three-dimensional crystals database, as copied in the data set Massive Atomic Diversity", "slab": {"atoms": 24, "thickness_A": 14.6, "surface_cell": {"a": 3.66, "b": 8.21, "gamma": 90.0}}}, "ground_state": {"method": "r²SCAN", "program": "dft", "energy_above_hull_meV_per_atom": 0, "magnetic_order": "none"}, "notes_on_the_results": {"notes": ["Another cut of this face gives 1.76 J/m²."]}, "run_times": {"this_property": ["The learned potential PET-OMat, first guess at the structure, which DFT may not use (6 atoms): 8 s on 4 vCPUs (AMD EPYC).", "The learned potential PET-OMat, screening and relaxations of candidate slabs, 3 runs (at most 112 atoms): from 32 s (1 face) to 87 s (12 faces) on 16 vCPUs, summing to 2.7 min.", "r²SCAN relaxation in a fixed cell, 4 runs (cell with vacuum): from 11 s (12 atoms, 100 k-points, 5 steps) to 99 s (48 atoms, 30 k-points, 5 steps) on 16 vCPUs (AMD EPYC), summing to 2.9 min.", "r²SCAN single point, 4 runs: from 16 s (6 atoms, 1,800 k-points) to 31 s (6 atoms, 2,100 k-points) on 4 vCPUs (AMD EPYC), summing to 93 s.", "r²SCAN single point, 4 runs: from 13 s (12 atoms, 1,080 k-points) to 2.1 min (48 atoms, 60 k-points, cell with vacuum) on 16 vCPUs (AMD EPYC), summing to 3.3 min.", "Together these used 2.5 vCPU-hours.", "These runs were for 4 cuts of its faces together."]}}